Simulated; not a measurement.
{"formula": "PbMnVCl6", "space_group": "P-31c", "property": "magnetocrystalline anisotropy and orbital moments", "method": {"name": "r²SCAN with spin–orbit coupling, in the projected form, by second variation", "program": "dft", "known_error": "On insulators with first-row d³ or high-spin d⁵ ions in our tests, it missed the measured anisotropy by up to 0.35 meV per magnetic atom. On eight of those in the DFT code, second variation missed by up to 0.13 meV, which was half of that crystal's measured value, and gave the wrong sign for one with a tiny anisotropy. r²SCAN has no unique form for spins that can tilt. On 60 random magnets with small cells, in the DFT code but with older PAW data and coarser k-meshes, the spin–orbit part in its multicollinear form, which we trust less, differed from the projected form's by a median of 21%, and had the other sign for 6. In the projected form, second variation came within 10% of self-consistent runs for 56 of the 58 of those that had both."}, "notes": ["In the calculated order, spins are parallel out to 3.75 Å, and opposed in all of the Mn–V pairs at 6.15 Å and in none of the Mn–Mn pairs at 6.50 Å. The real crystal's pattern can be another.", "Spin–orbit coupling is added to the collinear state by second variation. In r²SCAN the spin moments within atomic spheres are Mn ±4.45, V ±2.47 μB. This calculation leaves out the U, so its moments and gap differ from the ground state's. The magnetic atoms are taken to be those of Mn and V. Without spin–orbit coupling, and on a rough k-mesh, the gap is about 2.1 eV.", "With so heavy an element, second variation can be a third off a self-consistent result.", "The anisotropy is for 0 K, and includes the dipolar energy. We haven't tested the orbital moments against measurements.", "The remaining notes are on the crystal's structure and ground state.", "In our tests on five chlorides and bromides, the gap in r²SCAN with a U was up to 1.5 eV too narrow.", "With spin–orbit coupling a gap in r²SCAN+U+rVV10 is usually too narrow, so it needn't be nearer the real one than the gap without.", "r²SCAN+U+rVV10 can choose the wrong magnetic order, or give one to a crystal that really has none."], "caution": "Some of these results are doubtful; see the notes after them.", "structure": {"cell": {"a": 6.498, "c": 12.306}, "sites": [["Pb", "2b", 0, 0, 0], ["Mn", "2c", "1/3", "2/3", 0.25], ["V", "2d", "2/3", "1/3", 0.25], ["Cl", "12i", 0.0047, 0.3672, 0.6345]], "relaxed_in": "r²SCAN+U+rVV10 (U = 1.7 eV on Mn and 1 eV on V)", "starting_structure": "a calculated one from the Alexandria database"}, "values": {"anisotropy_constant_MJ_per_m3": -0.19, "anisotropy_energy_meV_per_magnetic_atom": -0.14, "easy_plane_at_right_angles_to": "c", "direction_is_clear_of_the_known_error": false, "orbital_moments_μB": {"spins along c": {"Mn": 0.005, "V": -0.035}, "spins along [1 −1 0]": {"Mn": 0.005, "V": -0.034}}}, "ground_state": {"method": "r²SCAN+U+rVV10", "program": "dft", "energy_above_hull_meV_per_atom": 26, "magnetic_order": "antiferromagnetic"}, "notes_on_the_results": {"notes": ["The spins come out lying in the plane at right angles to c. Along c they cost 0.136 meV per magnetic atom more, so K = −0.194 MJ/m³. In our tests on insulators semilocal functionals have missed by as much as this K, so which direction is easiest is in some doubt.", "In meV per magnetic atom, the energy along [1 −1 0] less that along c is made of −0.061 from spin–orbit coupling in second variation and −0.075 from the dipolar fields between the atoms (without a sample's shape). Half the change in each element's spin–orbit energy is Pb −0.060, Mn −0.007, V −0.007, Cl −0.001. That splits what two elements cause together equally between them, and would add up to the first part if second order were exact.", "Orbital moments are means over a site's atoms, projected on orthogonalised (Löwdin) atomic orbitals, in second variation, and positive where parallel to the atom's spin.", "The dipolar part is summed over the spin density of the run without spin–orbit coupling. It leaves out each atom's field on itself, taking an atom to be all the points that lie nearest to it. With touching spheres as the atoms, it would be −0.074 meV per magnetic atom, in place of −0.075.", "In its projected form, r²SCAN sees the spin density only along the direction that is being tested, so a tilt of the spins away from that direction has no exchange field.", "The finest k-mesh has 256 points, with a smearing of 0.05 eV. The directions are compared by their free energies at that smearing. The PAW data and the cutoff, of 528 eV, are the defaults of the DFT code."]}, "run_times": {"this_property": ["r²SCAN single point (18 atoms, 32 k-points, spin-polarised): 31 s on 4 vCPUs (Intel Xeon).", "NumPy and SciPy, dipolar sum over the spin density: 25 s on 4 vCPUs (Intel Xeon).", "r²SCAN single point with force-theorem magnetic anisotropy, continued from the converged state, 2 runs (18 atoms, 32 k-points, spin-polarised): 1.9 min and 4.0 min (256-point k-mesh for the non-self-consistent bands) on 4 vCPUs (Intel Xeon).", "Together these used 27 vCPU-minutes."]}}